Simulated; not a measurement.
{"formula": "Rb3Tl3MgBr8", "space_group": "R-3m", "property": "spin–orbit splittings at the band edges", "method": {"name": "r²SCAN with spin–orbit coupling", "program": "dft", "known_error": "In our tests on 11 semiconductors with no atom heavier than tellurium, r²SCAN's split-off energies were typically 5% under the measured ones (in Carrier and Wei, arXiv:cond-mat/0403409), while its gaps are usually too narrow, and its spin splittings have had only one test against measurement (Sakano et al., arXiv:1205.3005)."}, "notes": ["The bands, and so the gap, were made self-consistent with spin–orbit coupling, with no atom moved.", "The crystal has an inversion, which with time reversal keeps every level twofold, so no band's spins are split.", "Coordinates of k are in the reciprocal axes of the conventional cell.", "The remaining notes are on the crystal's structure and ground state.", "Without spin–orbit coupling, the gap in r²SCAN+rVV10 of a halide of Tl or Pb is typically about 10% too narrow.", "With spin–orbit coupling a gap in r²SCAN+rVV10 is usually too narrow, so it needn't be nearer the real one than the gap without."], "values": {"r²SCAN_gap_without_the_coupling_eV": 3.84, "r²SCAN_gap_with_the_coupling_eV": 3.53, "valence_top_at": "zone-boundary point k = (0, 0, 1.5)", "conduction_bottom_at": "zone-boundary point k = (0, 0, 1.5)", "valence_spin_splitting_meV": 0, "valence_spin_splitting_coefficient_α_eV_Å": 0, "conduction_spin_splitting_meV": 0, "conduction_spin_splitting_coefficient_α_eV_Å": 0}, "structure": {"cell": {"a": 9.471, "c": 22.509}, "sites": [["Rb", "9d", 0.5, 0, 0.5], ["Tl", "9e", 0.5, 0, 0], ["Mg", "3b", 0, 0, 0.5], ["Br", "6c", 0, 0, 0.2522], ["Br", "18h", 0.1356, 0.8644, 0.57]], "relaxed_in": "r²SCAN+rVV10", "starting_structure": "a calculated one from the Alexandria database"}, "ground_state": {"method": "r²SCAN+rVV10", "program": "dft", "energy_above_hull_meV_per_atom": 52, "magnetic_order": "none"}, "notes_on_the_results": {"notes": ["Without the coupling, the valence edge at the zone-boundary point k = (0, 0, 1.5) has three levels within 27 meV. With it, the second pair of levels there lies 46 meV lower than the first, and the third 96 meV lower. The closest fit to one threefold level has a split-off energy of 69 meV. That doesn't count as a value, since the fit misses one of the levels by 13 meV.", "Without the coupling, the conduction edge isn't a threefold level that lies clear of the other bands, so it gets no split-off energy."]}, "run_times": {"this_property": ["r²SCAN single point, 2 runs (15 atoms): 12 s (16 k-points) and 21 s (4×4×4 k-mesh) on 4 vCPUs (Intel Xeon).", "r²SCAN single point with band energies (15 atoms, 16 k-points, bands at 30 k-points): 5 s on 16 vCPUs (AMD EPYC).", "r²SCAN single point with band energies (15 atoms, 16 k-points, bands at 3 k-points): 13 s on 4 vCPUs (Intel Xeon).", "r²SCAN+SOC single point with band energies (15 atoms, 16 k-points, with a search for the band edges over many further k-points): 20 s on 16 vCPUs (Intel Xeon).", "Together these used 9.7 vCPU-minutes."]}}